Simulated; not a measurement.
{"what": "The passage of one Rh atom through monolayer GaS with one S vacancy in the upper face.", "series": ["Metals through monolayer GaS with one S vacancy in the upper face (the metal changes)", "Rh through openings in monolayer GaS (the opening changes)", "Rh through sheets with one chalcogen vacancy in the upper face (the sheet changes)"], "method": "Plane-wave PAW DFT in our DFT code, with a smooth cutoff about 450 eV, Gaussian smearing of 0.01 eV, a dipole correction and a search for lower electronic states at each minimum and top. Structures, and every value that names no other method, are from r²SCAN+rVV10 on Γ alone, at its own lattice constant. The values of HSE06+rVV10, rev-vdW-DF2, RPBE are single points at those structures, and not their own minima or saddles. HSE06's rVV10 has our DFT code's own fitted damping. RPBE has no dispersion. Each value under energies includes the change that r²SCAN+rVV10 gave on a Γ-centred 3×3 k-mesh. The periodic cell is neutral, with one guest, and the sheet free-standing, with no substrate, metal film or field. Energies are static, with no zero-point or thermal terms, and with collinear spin and no spin–orbit coupling.", "search": "The learned potential PET-MAD-S 1.6 proposed the structures: it dropped the atom on up to ten spots of each face (or of one, where they're alike) and put it at 16 random places in the sheet, all within 2.7 Å of the defect's middle, and relaxed 4 ways through, of which 1 had its minima relaxed in DFT. The minima and tops given here were then relaxed in r²SCAN+rVV10, with every atom free and the cell fixed, the tops by a climbing elastic band. The atom was also dropped into the widest channel, and straight over the potential's best landing, in r²SCAN+rVV10 itself. The path is the lowest over all those hops, which may be joined through copies by symmetry. Hops that looked far lower than the highest weren't climbed. No path was tried on which the atom stays behind in place of one of the sheet's, so a lower route may exist.", "lab_check": "The barriers are unchecked, as we found no measured one for a metal's passage through a known opening. Against related measurements, mostly on supported sheets or bulk crystals, r²SCAN+rVV10 missed two of our marks. Taking a top under the free atom's energy plus 0.3 eV as passable, it gave 4 of 5 reported outcomes (3 of them inferred with DFT's help), but not the only one that was blocked, Au at bilayer silica. For K on graphene it gave a binding 46% (0.46 eV) stronger, and a height just over 7% lower, than those on graphite, against marks of 25% and 7%. It met our marks on 6 bond lengths in graphene's holes (1.2% off on average; 4 are EXAFS fits of N-doped carbon powders) and on adatoms' sites and magnetism (5 of 6 right, but not Co's site).", "known_errors": "The search can miss a lower path or minimum. A second one, with other random starts and twice the effort, moved 5 of 58 random cases' barriers by over 0.1 eV: one down by 0.4 eV (53%), and four up by 8 to 14%. Another learned potential led DFT to a barrier over 0.1 eV lower in 2 of 27 (by 4 to 5%), and to such a deeper minimum in 1 of 28 (by 7% of its binding). Cells about twice as large moved 10 barriers by 0.05 eV on average (1.5% of their mean, but 45% of the smallest), and their binding energies by up to 7%, though the cases that depend most on the k-mesh weren't among them. In 4 cases VASP, on the same structures, differed by up to 0.02 eV in the barrier (at most 8%) and up to 0.13 eV in the binding energy (29% of that one).", "definitions": "A minimum counts if the guest has pulled none of the sheet's atoms from its place and lies within 3.5 Å of the defect's axis, or else only where no other was found. A landing is the lowest such one that an atom dropped from that side relaxed into, which can lie within the sheet, or at which the proposed paths stopped at over 2.8 Å from the middle on that side, if the way from there has the same top. A barrier is the path's top over that landing, so it leaves out the energy to get away again afterwards. The binding energy is the free atom's and the empty sheet's, less that of the deepest minimum that counts, which needn't lie on the path. A height is over the sheet's middle plane, as that lies about the atom. The solid metal is fcc Rh. An atom is out of its place if it has lost over half of its bonds or, except at a landing, if the guest has taken its site. Such exchanges weren't searched for, and can lie much deeper.", "empty_sheet": {"cell": "Ga32S31", "unstrained_lattice_constant_A": 3.577, "faces_are_alike": false, "widest_straight_channel_radius_to_the_nuclei_A": 1.96, "cell_moment_muB": {"r²SCAN+rVV10": 0.0, "HSE06+rVV10": 0.0, "rev-vdW-DF2": 0.0, "RPBE": 0.0}, "highest_filled_and_lowest_empty_level_from_the_upper_vacuum_eV": {"r²SCAN+rVV10": [-6.12, -4.05], "HSE06+rVV10": [-6.36, -3.89]}, "about": "This is the lowest form that was found from starts near the plain cut. One whose atoms have hopped to other sites could be lower.", "largest_move_as_the_opening_relaxed_A": 0.27}, "free_atom_moment_muB": {"r²SCAN+rVV10": 3.0, "HSE06+rVV10": 3.0, "rev-vdW-DF2": 3.0, "RPBE": 3.0}, "outcome": "A trap lies on the path, out of which the atom has to climb about 4.0 eV in r²SCAN+rVV10, more than the barrier from above. On the way from below the atom meets a trap, out of which it has to climb about 2.4 eV in r²SCAN+rVV10, more than the barrier from that side. In r²SCAN+rVV10 the opening holds the atom 4.1 eV more tightly than the perfect sheet does, so getting away costs more than passing.", "energies": {"barrier_from_above_eV": {"r²SCAN+rVV10": 2.49, "HSE06+rVV10": 2.31, "rev-vdW-DF2": 2.1, "RPBE": 2.17}, "barrier_from_below_eV": {"r²SCAN+rVV10": 0.16, "HSE06+rVV10": 0.28, "rev-vdW-DF2": 0.15, "RPBE": 0.34}, "binding_energy_eV": {"r²SCAN+rVV10": 6.5, "HSE06+rVV10": 6.21, "rev-vdW-DF2": 6.49, "RPBE": 5.41}, "top_over_the_free_atom_eV": {"r²SCAN+rVV10": -2.37, "HSE06+rVV10": -2.01, "rev-vdW-DF2": -2.8, "RPBE": -1.69}, "top_over_the_deepest_minimum_eV": {"r²SCAN+rVV10": 4.12, "HSE06+rVV10": 4.2, "rev-vdW-DF2": 3.68, "RPBE": 3.72}, "deepest_minimum_over_the_solid_metal_eV": {"r²SCAN+rVV10": -0.71}, "top_over_the_solid_metal_eV": {"r²SCAN+rVV10": 3.41}, "deepest_minimum_over_an_adatom_on_the_perfect_sheet_eV": {"r²SCAN+rVV10": -4.13, "HSE06+rVV10": -4.06, "rev-vdW-DF2": -3.76, "RPBE": -3.64}, "top_over_an_adatom_on_the_perfect_sheet_eV": {"r²SCAN+rVV10": 0.0, "HSE06+rVV10": 0.14, "rev-vdW-DF2": -0.08, "RPBE": 0.08}}, "agreement": {"barrier_from_above": "The 4 functionals span 0.39 eV (16% of r²SCAN+rVV10's value), and agree on the sign.", "binding_energy": "The 4 functionals span 1.09 eV (17% of r²SCAN+rVV10's value), and agree on the sign.", "top_over_the_free_atom": "The 4 functionals span 1.11 eV (47% of r²SCAN+rVV10's value), and agree on the sign."}, "landing_from_above": {"height_A": 2.4, "nearest_neighbours_A": {"Ga": [2.36, 2.36, 2.36]}, "guest_hirshfeld_moment_muB": 0.61, "guest_bader_charge_e": -0.44, "largest_move_of_a_sheet_atom_A": 0.24, "cell_moment_muB": {"r²SCAN+rVV10": 1.0, "HSE06+rVV10": 1.0, "rev-vdW-DF2": 1.0, "RPBE": 1.0}, "highest_filled_and_lowest_empty_level_from_the_upper_vacuum_eV": {"r²SCAN+rVV10": [-6.15, -5.6], "HSE06+rVV10": [-6.41, -5.12]}}, "landing_from_below": {"height_A": -3.21, "nearest_neighbours_A": {"S": [2.25, 2.35, 2.59], "Ga": [2.28]}, "guest_hirshfeld_moment_muB": 0.76, "guest_bader_charge_e": 0.11, "sheet_bonds_opened": ["Ga–S from 2.33 to 3.45 Å"], "largest_move_of_a_sheet_atom_A": 0.78, "cell_moment_muB": {"r²SCAN+rVV10": 1.0, "HSE06+rVV10": 1.0, "rev-vdW-DF2": 1.0, "RPBE": 1.0}, "highest_filled_and_lowest_empty_level_from_the_upper_vacuum_eV": {"r²SCAN+rVV10": [-5.44, -4.44], "HSE06+rVV10": [-5.97, -4.05]}}, "deepest_minimum": {"height_A": 0.12, "nearest_neighbours_A": {"Ga": [2.37, 2.37, 2.37, 2.5, 2.5, 2.5], "S": [2.52]}, "guest_hirshfeld_moment_muB": 0.3, "guest_bader_charge_e": -0.8, "largest_move_of_a_sheet_atom_A": 0.22, "cell_moment_muB": {"r²SCAN+rVV10": 1.0, "HSE06+rVV10": 1.0, "rev-vdW-DF2": 1.0, "RPBE": 1.0}, "highest_filled_and_lowest_empty_level_from_the_upper_vacuum_eV": {"r²SCAN+rVV10": [-5.1, -4.57], "HSE06+rVV10": [-5.32, -4.38]}}, "top_of_the_path": {"height_A": -1.58, "nearest_neighbours_A": {"Ga": [2.27, 2.43, 2.49], "S": [2.29, 2.37, 2.64]}, "guest_hirshfeld_moment_muB": 0.51, "guest_bader_charge_e": -0.1, "sheet_bonds_opened": ["Ga–S from 2.33 to 2.88 Å", "Ga–S from 2.33 to 3.22 Å"], "largest_move_of_a_sheet_atom_A": 0.55, "cell_moment_muB": {"r²SCAN+rVV10": 1.0, "HSE06+rVV10": 1.0, "rev-vdW-DF2": 1.0, "RPBE": 1.0}, "highest_filled_and_lowest_empty_level_from_the_upper_vacuum_eV": {"r²SCAN+rVV10": [-5.84, -5.2], "HSE06+rVV10": [-6.19, -4.86]}, "energy_of_bending_the_sheet_alone_eV": 2.15}, "path": {"about": "From above to below, in r²SCAN+rVV10, without the finer mesh. Energies count from the landing from above, and the images' include the smearing's entropy.", "steps": [{"minimum_eV": 0.0, "height_A": 2.4, "nearest_neighbours_A": {"Ga": [2.36, 2.36, 2.36]}}, {"hop": "climbed", "top_eV": 0.88, "images_height_A": [2.4, 1.19, 0.57, 0.14, 0.12], "images_eV": [0.0, 0.88, 0.14, -1.31, -1.51], "images_cell_moment_muB": [1.0, 1.0, 1.0, 1.0, 1.0]}, {"minimum_eV": -1.51, "height_A": 0.12, "nearest_neighbours_A": {"Ga": [2.37, 2.37, 2.37, 2.5, 2.5, 2.5], "S": [2.52]}}, {"hop": "climbed", "top_eV": 2.51, "images_height_A": [0.12, 0.35, 0.34, 0.35, -0.04, -0.7, -1.58, -2.48, -2.68], "images_eV": [-1.51, -0.41, 0.71, 0.61, 0.89, 2.04, 2.51, 2.14, 1.88], "images_cell_moment_muB": [1.0, 1.0, 1.0, 1.0, 1.0, 1.0, 1.0, 1.0, 1.0], "its_dips_relaxed": [{"minimum_eV": 0.55, "height_A": 0.37, "nearest_neighbours_A": {"Ga": [2.35, 2.37, 2.48, 2.5, 2.55, 2.64], "S": [2.49]}}]}, {"minimum_eV": 1.88, "height_A": -2.68, "nearest_neighbours_A": {"S": [2.15, 2.53, 2.55], "Ga": [2.37, 2.37]}}, {"hop": "climbed", "top_eV": 2.38, "images_height_A": [-2.68, -2.73, -2.9, -3.12, -3.21], "images_eV": [1.88, 2.02, 2.3, 2.38, 2.35], "images_cell_moment_muB": [1.0, 1.0, 1.0, 1.0, 1.0]}, {"minimum_eV": 2.35, "height_A": -3.21, "nearest_neighbours_A": {"S": [2.25, 2.35, 2.59], "Ga": [2.28]}}], "crosses_this_far_from_the_axis_A": 2.1}, "structures": {"about": "Cartesian positions in Å, from r²SCAN+rVV10, of the guest and of 24 of the sheet's atoms about its way.", "cell": [[14.308, 0.0, 0.0], [-7.154, 12.391, 0.0], [0.0, 0.0, 19.0]], "empty": ["Ga -1.56 0.90 1.17", "Ga -1.74 1.00 -1.29", "S 0.00 0.00 -2.47", "S -1.74 2.99 2.26", "S -1.79 3.10 -2.29", "Ga 0.00 -1.80 1.17", "Ga 0.00 -2.01 -1.29", "S 1.72 -3.00 2.26", "S 1.79 -3.10 -2.29", "Ga 1.56 0.90 1.17", "Ga 1.74 1.00 -1.29", "S 3.46 0.01 2.26", "S 3.58 0.00 -2.29", "Ga 0.00 4.12 1.22", "Ga 0.00 4.14 -1.22", "S 1.74 2.99 2.26", "S 1.79 3.10 -2.29", "Ga -5.32 1.03 1.24", "S -3.46 0.01 2.26", "S -3.58 0.00 -2.29", "Ga -3.57 -2.06 1.22", "Ga -3.59 -2.07 -1.22", "S -1.72 -3.00 2.26", "S -1.79 -3.10 -2.29"], "landing_from_above": ["Rh 0.00 0.00 2.39", "Ga -1.77 1.02 1.21", "Ga -1.80 1.04 -1.24", "S 0.00 0.00 -2.29", "S -1.79 3.10 2.29", "S -1.79 3.11 -2.30", "Ga 0.00 -2.04 1.21", "Ga 0.00 -2.08 -1.25", "S 1.79 -3.10 2.29", "S 1.80 -3.10 -2.30", "Ga 1.77 1.02 1.21", "Ga 1.80 1.04 -1.24", "S 3.58 0.00 2.29", "S 3.59 -0.01 -2.30", "Ga 0.00 4.13 1.23", "Ga 0.00 4.13 -1.21", "S 1.79 3.10 2.29", "S 1.79 3.11 -2.30", "Ga -5.37 1.03 1.22", "S -3.58 0.00 2.29", "S -3.59 -0.01 -2.30", "Ga -3.57 -2.06 1.23", "Ga -3.58 -2.07 -1.21", "S -1.79 -3.10 2.29", "S -1.80 -3.10 -2.30"], "landing_from_below": ["Rh -1.61 0.55 -3.07", "Ga -1.49 0.86 1.53", "Ga -1.90 0.99 -0.85", "S 0.53 -0.15 -3.02", "S -1.74 3.05 2.38", "S -1.80 3.00 -2.26", "Ga -0.01 -1.81 1.00", "Ga 0.04 -1.86 -1.53", "S 1.69 -2.98 2.17", "S 1.85 -3.17 -2.29", "Ga 1.56 0.93 1.07", "Ga 1.75 0.96 -1.43", "S 3.43 0.01 2.21", "S 3.70 -0.01 -2.25", "Ga -0.03 4.12 1.22", "Ga -0.02 4.09 -1.22", "S 1.74 2.99 2.20", "S 1.79 3.12 -2.30", "Ga -5.34 1.04 1.32", "S -3.53 -0.02 2.39", "S -3.77 0.01 -2.31", "Ga -3.60 -2.03 1.21", "Ga -3.62 -2.04 -1.23", "S -1.71 -2.97 2.16", "S -1.82 -3.04 -2.32"], "deepest_minimum": ["Rh 0.00 0.00 -0.01", "Ga -1.74 1.00 1.26", "Ga -1.82 1.05 -1.37", "S 0.00 0.00 -2.54", "S -1.78 3.07 2.33", "S -1.80 3.14 -2.34", "Ga 0.00 -2.01 1.26", "Ga 0.00 -2.10 -1.37", "S 1.77 -3.08 2.33", "S 1.82 -3.13 -2.34", "Ga 1.74 1.00 1.26", "Ga 1.82 1.05 -1.37", "S 3.55 0.00 2.33", "S 3.62 -0.01 -2.34", "Ga 0.00 4.10 1.23", "Ga 0.00 4.11 -1.21", "S 1.78 3.07 2.33", "S 1.80 3.14 -2.34", "Ga -5.34 1.03 1.24", "S -3.55 0.01 2.33", "S -3.62 -0.01 -2.34", "Ga -3.55 -2.05 1.23", "Ga -3.56 -2.06 -1.21", "S -1.77 -3.08 2.33", "S -1.82 -3.13 -2.34"], "top_of_the_path": ["Rh -1.84 -0.69 -1.67", "Ga -1.41 1.00 1.38", "Ga -1.59 1.47 -1.03", "S 0.21 -0.05 -2.68", "S -1.76 3.11 2.47", "S -1.77 3.26 -2.35", "Ga 0.00 -1.78 1.10", "Ga 0.13 -2.09 -1.43", "S 1.71 -3.01 2.24", "S 1.87 -3.19 -2.33", "Ga 1.54 0.91 1.13", "Ga 1.72 0.97 -1.33", "S 3.44 0.01 2.26", "S 3.60 0.00 -2.28", "Ga -0.04 4.15 1.30", "Ga 0.00 4.19 -1.15", "S 1.73 2.99 2.25", "S 1.77 3.13 -2.24", "Ga -5.29 1.03 1.18", "S -3.42 0.00 2.18", "S -3.88 -0.19 -2.57", "Ga -3.59 -2.09 1.16", "Ga -3.74 -2.25 -1.28", "S -1.72 -2.99 2.17", "S -1.83 -3.22 -2.44"]}, "run_times": ["relaxation with r²SCAN+rVV10 in our DFT code (4 atoms): 8 s on 8 vCPUs (AMD EPYC).", "starting structures, relaxed by the learned potential PET-MAD-S 1.6 (63 atoms): 28 s on 4 vCPUs (AMD EPYC).", "r²SCAN+rVV10 relaxations in our DFT code, with searches for lower electronic states, 24 runs (63 to 64 atoms): 27 to 323 s each on 16 vCPUs (AMD EPYC, Intel Xeon).", "a search for resting places and paths, by the learned potential PET-MAD-S 1.6 (64 atoms): 756 s on 8 vCPUs (AMD EPYC).", "r²SCAN+rVV10 climbing elastic band in our DFT code, with a search for lower electronic states at its top, 3 runs (64 atoms): 575 to 1,325 s each on 16 vCPUs (AMD EPYC).", "single points in our DFT code, with searches for lower electronic states, by r²SCAN+rVV10, rev-vdW-DF2, RPBE, 6 runs (1 to 64 atoms): 60 to 686 s each on 16 vCPUs (AMD EPYC).", "HSE06+rVV10 single point in our DFT code, started from r²SCAN+rVV10's, with searches for lower electronic states, 6 runs (1 to 64 atoms): 14 to 29 s each on one H200.", "single points in our DFT code, with searches for lower electronic states, by r²SCAN+rVV10 (63 atoms): 44 s on 16 vCPUs (AMD EPYC).", "r²SCAN+rVV10 relaxation of the solid metal in our DFT code (1 atoms): 10 s on 8 vCPUs (AMD EPYC)."]}